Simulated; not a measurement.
{"formula": "V6GaAl", "space_group": "Amm2", "property": "relaxed structure and formation energy", "method": {"name": "r²SCAN", "program": "dft", "known_error": "On magnetic metals in our tests, it missed measured formation enthalpies by 0.08 eV per atom and volumes by 2% on average. Its competing phases and elements may have used any of our builds. Put on one zero, their energies agreed within 0.13 meV per atom in nine of ten, but about one magnetic run in fifty ended in another state."}, "notes": ["A learned potential took the relaxation's first steps, and DFT finished it. No distortion of lower symmetry was looked for, except any that an order of spins or orbitals brings, so the crystal may be unstable against one.", "The hull is built from a list of measured and predicted phases of these elements, in the same method. Most of those were relaxed by a learned potential and then loosely by DFT, which in a few left the potential's cell as it was.", "In our tests the cohesive energies of 22 transition metals missed by 0.4 eV per atom on average, and a compound carries its elements' errors in proportion.", "The states at the Fermi level are averaged over about 0.1 eV.", "A label such as V1 counts that element's sites, in the structure's order.", "The formation energy is relative to bcc V, α-Ga and fcc Al.", "r²SCAN can give a metal moments that are too large, or that the real one lacks, and can choose the wrong order."], "structure": {"cell": {"a": 4.286, "b": 5.798, "c": 8.82}, "sites": [["V", "2a", 0, 0, 0], ["V", "2b", 0.5, 0, 0.2656], ["V", "4d", 0, 0.2519, 0.7427], ["V", "4e", 0.5, 0.2507, 0.5254], ["Ga", "2a", 0, 0, 0.4849], ["Al", "2b", 0.5, 0, 0.7848]], "relaxed_in": "r²SCAN", "before_relaxation": {"source": "a calculated one from the Alexandria database", "space_group": "Amm2", "cell": {"a": 4.311, "b": 5.783, "c": 8.84}, "sites": [["V", "2a", 0, 0, 0], ["V", "2b", 0.5, 0, 0.2643], ["V", "4d", 0, 0.2485, 0.7393], ["V", "4e", 0.5, 0.2489, 0.5269], ["Ga", "2a", 0, 0, 0.4802], ["Al", "2b", 0.5, 0, 0.7867]]}}, "values": {"formation_energy_eV_per_atom": -0.221, "energy_above_hull_meV_per_atom": 56, "cohesive_energy_eV_per_atom": 4.53, "band_gap_eV": 0.0, "states_at_fermi_level_per_eV_per_atom": 0.48, "unenhanced_sommerfeld_coefficient_mJ_per_K2_per_mol_of_atoms": 1.13, "density_g_per_cm3": 6.1, "volume_Å3_per_atom": 13.7, "magnetic_order": "antiferromagnetic", "kind_of_order_is_decided_in_this_method": true, "net_moment_μB_per_formula_unit": 0.0, "dimensions_of_bonding": 3, "is_polar": true, "nearest_neighbours_Å": {"V–V": 2.56, "V–Al": 2.57, "V–Ga": 2.58}, "neighbours": {"V1": "10 V (8 at 2.58 to 2.70 and 2 at 3.18 Å), 2 Al at 2.86 Å and 2 Ga at 2.90 Å", "V2": "10 V (8 at 2.56 to 2.71 and 2 at 3.18 Å), 2 Ga at 2.89 Å and 2 Al at 2.90 Å", "V3": "2 Ga at 2.58 and 2.70 Å, 10 V (8 at 2.58 to 2.92 and 2 at 3.29 Å) and 2 Al at 2.62 Å", "V4": "10 V (8 at 2.56 to 2.91 and 2 at 3.29 Å), 2 Al at 2.57 and 2.71 Å and 2 Ga at 2.61 Å", "Ga": "12 V at 2.58 to 2.90 Å [distorted anticuboctahedron]", "Al": "12 V at 2.57 to 2.90 Å [distorted anticuboctahedron]"}, "shortest_distances_of_other_pairs_Å": {"Ga–Al": 3.4}, "lowest_mixture_of_other_formulas": [{"formula": "V3Al", "space_group": "Fm-3m", "share_of_atoms": 0.5, "formation_energy_eV_per_atom": -0.278, "structure_is_from": "our own calculations"}, {"formula": "V3Ga", "space_group": "Fm-3m", "share_of_atoms": 0.5, "formation_energy_eV_per_atom": -0.278, "structure_is_from": "our own calculations"}], "energy_above_that_mixture_meV_per_atom": 56}, "notes_on_the_results": {"notes": ["Another structure of this formula, one from the Materials Project in space group Pm-3, lies 6 meV per atom above the crystal.", "The relaxed crystal is itself among the listed phases, one from Alexandria."]}, "run_times": {"relaxation_and_ground_state": ["The learned potential PET-OMat, first guess at the structure, which DFT may not use (8 atoms): 10 s on 4 vCPUs (AMD EPYC).", "r²SCAN single point, 14 runs (8 atoms): from 7 s (288 k-points, light settings) to 46 s (288 k-points, spin-polarised, light settings) on 4 vCPUs (AMD EPYC), summing to 4.9 min.", "r²SCAN single point, 2 runs (spin-polarised): 15 s (16 atoms, 144 k-points, light settings) and 25 s (8 atoms, 768 k-points) on 16 vCPUs (AMD EPYC).", "r²SCAN relaxation, 3 runs (8 atoms, 360 k-points, 7 steps): from 9 s to 24 s (spin-polarised) on 16 vCPUs (AMD EPYC), summing to 46 s.", "r²SCAN single point with band energies (8 atoms, 768 k-points, bands at 581 k-points, spin-polarised): 50 s on 16 vCPUs (AMD EPYC).", "Together these used 56 vCPU-minutes."]}}